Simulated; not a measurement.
{"subject": "Diffusion of one Ru adatom on Cu(111) with a quarter monolayer of Cl", "series": ["Adatoms on Cu(111) with a quarter monolayer of Cl, in which the adatom changes", "Ru adatoms on Cu(111), with a quarter monolayer of an adsorbate, in which the adsorbate changes"], "substrate": "The cell has Cu₆₄Cl₄ and one adatom, in 10.07 × 10.07 Å at 60°, and is 23.2 Å high. It was cut from the fcc crystal (a = 3.561 Å in r²SCAN+rVV10), with close-packed rows along x, and its lowest 32 atoms are held. The added element's arrangement is a chosen model, p(2×2) and begun in the fcc hollows, and wasn't compared with others, such as mixed, clustered or misfitted ones. The clean slab was relaxed in each semilocal method, also from one random shake, which found nothing lower by over 0.02 eV. The lowest site's slab was also relaxed without its adatom. It ended under that clean slab, by 0.14 eV in r²SCAN+rVV10 (with atoms moved by up to 1.5 Å), 0.06 eV in PBEsol (with atoms moved by up to 1.5 Å) and 0.02 eV in RPBE (with atoms moved by up to 1.5 Å). So there adsorption energies count from that reconstructed layer, which this cell's size may select, and whose arrangement the site may or may not share. The clean surface's other values, the changes from it and the names of places are of the first structure. No other reconstruction was tried, whatever the real face does.", "method": {"r²SCAN+rVV10": "Plane-wave PAW in the DFT code, with a cutoff of 450 eV (the middle of a smooth one), 3 × 3 k-points centred on Γ, Gaussian smearing of 0.15 eV extrapolated to zero, and a dipole correction. Spin is collinear, with a free moment. Each site and saddle is converged to 0.03 eV/Å on DFT's own forces, and each saddle's DFT curvature along its path is negative or nearly zero, unless a doubt says otherwise. Forces had an SCF tolerance of 1e-6 eV an atom, which is looser than the default. Each energy had the default, and the program's search for lower electronic states.", "PBEsol": "Converged in the same way at its own lattice constant (+0.1%), with a cutoff of 420 eV. r²SCAN+rVV10's points didn't give its barriers, so it had a search of its own, from those paths.", "RPBE": "Converged in the same way at its own lattice constant (+3.2%), with a cutoff of 420 eV. r²SCAN+rVV10's points didn't give its barriers, so it had a search of its own, from those paths.", "search": "The learned potential PET-MAD-S v1.6.0 and then PET-OMat-S v1.0.0, corrected to this case's 314 r²SCAN+rVV10 points, proposed the structures. From 9 unlike places it found 18 sites and traced 204 paths between sites. Exchange with the surface's atoms isn't covered. Every energy here is DFT's, but which sites a saddle joins, and the stability of each point in other directions, rest on that corrected potential.", "left_out": "The energies have no zero-point or thermal part, and no spin–orbit coupling. The cell is neutral, and the surface has no defects but those named."}, "known_errors": ["No measurement on a strained, capped, alloyed or partly covered metal was compared. Against 87 measured barriers on flat faces, mostly of metals, r²SCAN+rVV10's median error is 26% (0.08 eV), more often too high than too low, which misses our mark of 20%. Between cases that share an adatom or a substrate and differ by over 0.1 eV, it has the right order in 169 of 186 pairs, with a mean error of 47% of the mean difference. The measurements have errors too, and those of different laboratories sometimes differ severalfold. On the 67 that all three have, the median errors are 25% in r²SCAN+rVV10, 26% in PBEsol and 19% in RPBE.", "Against 26 measured adsorption energies of metal atoms, nearly all on metals, r²SCAN+rVV10's median error is 26% (0.53 eV; always guessing the measured median gives 15%), and it binds too strongly in 21. That misses our mark of 10%.", "A harder search from other starts, begun on another potential, was made for 24 random cases of this sort. It changed none of 31 barriers by over 0.03 eV, and 2 more had a value in only one of the searches. Rearranged structures are only met by chance, and it met one over 0.1 eV below the usual search's lowest in 1 of those cases. In one its lowest site was 1.6 eV (20%) higher.", "In 15 random cases on flat metals, two more layers with a finer k-mesh and more vacuum changed barriers by a mean of 0.01 eV (2% of their mean size) and at most 0.03 eV, and adsorption energies by a mean of 0.04 eV (1% or less of their mean size) and at most 0.14 eV. In 1 case the larger cell gave no barrier. In one more the two cells' lowest sites were unlike structures, 2.8 eV apart.", "In 11 random cases on flat metals, a wider cell changed barriers by a mean of 0.01 eV (3% of their mean size) and at most 0.07 eV, and adsorption energies by a mean of 0.04 eV (1% of their mean size) and at most 0.11 eV. In one more the two cells' lowest sites were unlike structures, 1.1 eV apart."], "meanings": "An adsorption energy is from the clean slab and the free atom, and is negative where the atom binds. A barrier for hopping is the highest saddle on the lowest route that was found from the adatom's lowest site to a copy of it, less that site's energy. A structure counts as rearranged, and not as a site, if an atom of the slab has left its place, or if the adatom lies over 2 Å below where it would touch the slab from above (by covalent radii). The capping Cl isn't counted in that height, so a site may lie between the caps or under them. At a site the Cl may have moved to the next hollow, but not off the slab.", "doubts": ["Some of these results are doubtful; see the notes after them."], "energies_eV": {"adsorption energy": {"r²SCAN+rVV10": -4.279, "PBEsol": -5.07, "RPBE": -3.794}}, "agreement_between_methods": ["The barrier for hopping spans 0.025 eV among these 3 methods, or 6% of their mean size.", "The adsorption energy spans 1.276 eV among these 3 methods, or 29% of their mean size.", "They agree on the sign of each energy that more than one of them gives."], "rates_per_second": {"about": "At 25, 100, 250 and 400 °C, for crossing one copy of that saddle from the site that its barrier counts from, by transition-state theory with no tunnelling or recrossing. The prefactors haven't been checked against measurements, and an error of 0.1 eV in a barrier changes a rate 49-fold at 25 °C and 5.6-fold at 400 °C."}, "sites_and_saddles_in_r²SCAN+rVV10": {"lowest site": {"nearest_neighbours_A": "2 Cl at 2.30, 2 Cu at 2.42, 1 Cu at 2.85, 1 Cu at 2.86", "height_over_the_clean_slab's_outermost_atom_A": 0.1, "most_displaced_atom_of_the_slab": "Cl, by 1.56 Å, with its neighbours 1 Ru at 2.30, 1 Cu at 2.35 Å", "adatom's_Bader_charge_e": 0.5, "adatom's_Hirshfeld_moment_muB": 1.96, "cell's_moment_muB": 2.57, "change_in_the_work_function_eV": -0.17, "atoms_around_the_adatom_A": "Ru 0.00 0.00 0.00; Cl -1.97 1.08 0.49; Cl 1.98 -1.08 0.47; Cu 0.66 1.14 -2.03; Cu -0.68 -1.15 -2.02; Cu -1.89 1.05 -1.85; Cu 1.88 -1.07 -1.87; Cu -0.61 3.26 -1.94; Cu 0.61 -3.25 -1.94; Cu 3.15 1.09 -2.01; Cu -3.16 -1.11 -2.00; Cu -0.65 0.36 -4.01"}, "saddle of the hop": {"energy_over_the_lowest_site_eV": 0.401, "nearest_neighbours_A": "1 Cl at 2.38, 1 Cl at 2.39, 1 Cu at 2.49, 1 Cl at 2.51, 1 Cu at 2.59, 1 Cu at 2.65", "height_over_the_clean_slab's_outermost_atom_A": 0.16, "most_displaced_atom_of_the_slab": "Cl, by 1.89 Å, with its neighbours 1 Cu at 2.30, 1 Ru at 2.51 Å", "adatom's_Bader_charge_e": 0.64, "adatom's_Hirshfeld_moment_muB": 2.28, "cell's_moment_muB": 2.85, "change_in_the_work_function_eV": -0.03, "adatom's_rough_share_of_the_motion_along_the_path": 0.13, "atoms_around_the_adatom_A": "Ru 0.00 0.00 0.00; Cl 2.25 -0.69 0.36; Cl -2.28 -0.64 0.32; Cu -0.06 -1.30 -2.12; Cl -0.06 2.50 0.29; Cu 1.19 0.91 -2.11; Cu -1.32 0.91 -2.10; Cu 2.46 -1.27 -1.89; Cu -2.60 -1.25 -1.92; Cu -0.09 3.11 -1.92; Cu -0.07 0.19 -4.12; Cu -1.33 -3.42 -2.01"}, "other site 1": {"energy_over_the_lowest_site_eV": 0.032, "nearest_neighbours_A": "2 Cl at 2.30, 2 Cu at 2.42, 1 Cu at 2.85, 1 Cu at 2.86", "height_over_the_clean_slab's_outermost_atom_A": 0.1, "most_displaced_atom_of_the_slab": "Cl, by 1.58 Å, with its neighbours 1 Ru at 2.30, 1 Cu at 2.35 Å", "adatom's_Bader_charge_e": 0.49, "adatom's_Hirshfeld_moment_muB": 1.96, "cell's_moment_muB": 2.52, "change_in_the_work_function_eV": -0.17, "atoms_around_the_adatom_A": "Ru 0.00 0.00 0.00; Cl 1.96 1.10 0.50; Cl -1.96 -1.11 0.49; Cu -0.63 1.14 -2.03; Cu 0.69 -1.12 -2.03; Cu -1.87 -1.07 -1.86; Cu 1.90 1.08 -1.85; Cu -0.61 -3.24 -1.95; Cu -3.14 1.08 -2.01; Cu 0.65 3.28 -2.02; Cu 3.19 -1.08 -2.02; Cu 0.66 0.37 -4.02"}, "other site 2": {"energy_over_the_lowest_site_eV": 0.069, "nearest_neighbours_A": "2 Cl at 2.30, 1 Cu at 2.41, 1 Cu at 2.43, 1 Cu at 2.83, 1 Cu at 2.88", "height_over_the_clean_slab's_outermost_atom_A": 0.1, "most_displaced_atom_of_the_slab": "Cl, by 1.56 Å, with its neighbours 1 Ru at 2.30, 1 Cu at 2.34 Å", "adatom's_Bader_charge_e": 0.5, "adatom's_Hirshfeld_moment_muB": 1.96, "cell's_moment_muB": 2.47, "change_in_the_work_function_eV": -0.17, "atoms_around_the_adatom_A": "Ru 0.00 0.00 0.00; Cl -1.96 -1.10 0.49; Cl 1.95 1.12 0.49; Cu 0.70 -1.10 -2.03; Cu -0.63 1.15 -2.04; Cu -1.87 -1.04 -1.86; Cu 1.91 1.10 -1.85; Cu -0.59 -3.21 -1.94; Cu -3.13 1.12 -2.01; Cu 0.66 3.32 -1.95; Cu 3.18 -1.06 -2.01; Cu 0.67 0.41 -4.02; Cl -0.62 4.10 -0.10"}, "other site 3": {"energy_over_the_lowest_site_eV": 0.065, "nearest_neighbours_A": "2 Cl at 2.30, 2 Cu at 2.42, 1 Cu at 2.86, 1 Cu at 2.87", "height_over_the_clean_slab's_outermost_atom_A": 0.1, "most_displaced_atom_of_the_slab": "Cl, by 1.59 Å, with its neighbours 1 Ru at 2.30, 1 Cu at 2.35 Å", "adatom's_Bader_charge_e": 0.5, "adatom's_Hirshfeld_moment_muB": 1.97, "cell's_moment_muB": 2.43, "change_in_the_work_function_eV": -0.16, "atoms_around_the_adatom_A": "Ru 0.00 0.00 0.00; Cl 1.95 1.11 0.50; Cl -1.95 -1.12 0.49; Cu 0.68 -1.11 -2.04; Cu -0.64 1.11 -2.05; Cu -1.88 -1.09 -1.86; Cu 1.91 1.08 -1.85; Cu 0.67 3.28 -1.95; Cu -0.64 -3.29 -1.95; Cu -3.15 1.07 -2.02; Cu 3.18 -1.09 -2.01; Cu 0.66 0.37 -4.02; Cl 0.66 -4.06 -0.11; Cl -0.62 4.07 -0.12"}}, "in_the_other_searches": {"PBEsol": {"lowest site": {"nearest_neighbours_A": "2 Cl at 2.26, 1 Cu at 2.38, 1 Cu at 2.39, 1 Cu at 2.80, 1 Cu at 2.82", "size_of_the_adatom's_moment_muB": 1.33}, "saddle of the easiest hop": {"nearest_neighbours_A": "1 Cl at 2.32, 2 Cl at 2.35, 1 Cu at 2.44, 1 Cu at 2.54, 1 Cu at 2.59", "size_of_the_adatom's_moment_muB": 0.88}}, "RPBE": {"lowest site": {"nearest_neighbours_A": "1 Cl at 2.30, 1 Cl at 2.31, 1 Cu at 2.46, 1 Cu at 2.47, 1 Cu at 2.89, 1 Cu at 2.93", "size_of_the_adatom's_moment_muB": 1.72}, "saddle of the easiest hop": {"nearest_neighbours_A": "1 Cl at 2.36, 1 Cl at 2.39, 1 Cl at 2.52, 1 Cu at 2.54, 1 Cu at 2.59, 1 Cu at 2.77", "size_of_the_adatom's_moment_muB": 2.06}}}, "clean_surface": {"work_function_eV": {"r²SCAN+rVV10": 5.34, "PBEsol": 5.19, "RPBE": 5.28}}, "free_atom": {"moment_muB": {"r²SCAN+rVV10": 4.0, "PBEsol": 4.0, "RPBE": 4.0}}, "notes_on_the_results": {"doubts": ["The search in r²SCAN+rVV10, PBEsol and RPBE ended with a site or path that DFT hadn't converged and that might change a barrier.", "The search in r²SCAN+rVV10, PBEsol and RPBE stopped at its limit of paths or time, with rival routes untraced, so a barrier may be too high, and the direction that is called the easiest is only the easiest that was found.", "In PBEsol the routes are those of an earlier round of the search. The last round's corrected potential lost one of them, or put its site or top at a point that DFT hadn't converged, within 0.1 eV.", "PBEsol converged on a lower saddle than the one given, which the search's last paths don't include, so it may have missed a lower route.", "The search met a structure in which the atom has gone beneath the surface, or displaced or reacted with its atoms, and which is 0.22 eV lower in PBEsol. So any barriers are those of a metastable adatom, and the barrier to that structure, which wasn't calculated, may be lower."]}, "run_times": ["r²SCAN+rVV10 relaxation of a bulk metal in the DFT code (1 atoms): 8 s on 8 vCPUs (AMD EPYC).", "r²SCAN+rVV10 relaxation of a clean slab (68 atoms): 275 s on 16 vCPUs (AMD EPYC).", "search for sites and paths on the learned potential PET-MAD-S v1.6.0 (69 atoms): 449 s on 8 vCPUs (Intel Xeon).", "r²SCAN+rVV10 single points that steer the search in the DFT code, 99 runs (69 atoms): 71 to 749 s each on 16 vCPUs (AMD EPYC, AMD EPYC 9755, AMD EPYC 9R45, Intel Xeon, Intel Xeon 6975P-C, Intel Xeon Platinum 8488C).", "search for sites and paths on the learned potential PET-OMat-S v1.0.0, corrected to the DFT points so far (69 atoms): 2,558 s on 8 vCPUs (AMD EPYC).", "search for sites and paths on the learned potential PET-OMat-S v1.0.0, corrected to the DFT points so far, 39 runs (69 atoms): 880 to 8,238 s each on 16 vCPUs (AMD EPYC, Intel Xeon).", "r²SCAN+rVV10 points that settle a minimum, and its search for lower states, in the DFT code, 13 runs (69 atoms): 316 to 1,843 s each on 16 vCPUs (AMD EPYC, AMD EPYC 9755, Intel Xeon).", "r²SCAN+rVV10 points that settle a saddle, and its search for lower states, in the DFT code, 21 runs (69 atoms): 275 to 1,546 s each on 16 vCPUs (AMD EPYC, AMD EPYC 9755, Intel Xeon, Intel Xeon 6975P-C, Intel Xeon Platinum 8488C).", "r²SCAN+rVV10 single point of a clean slab, with the search for lower states, in the DFT code (68 atoms): 251 s on 16 vCPUs (AMD EPYC).", "r²SCAN+rVV10 states of a free atom in the DFT code (1 atoms): 40 s on 8 vCPUs (AMD EPYC).", "PBEsol relaxation of a bulk metal in the DFT code (1 atoms): 7 s on 8 vCPUs (AMD EPYC).", "PBEsol relaxation of a clean slab, 2 runs (68 atoms): 16 to 222 s each on 16 vCPUs (AMD EPYC).", "PBEsol single point of a clean slab, with the search for lower states, in the DFT code (68 atoms): 163 s on 16 vCPUs (AMD EPYC).", "PBEsol states of a free atom in the DFT code (1 atoms): 14 s on 8 vCPUs (AMD EPYC).", "PBEsol points that settle a minimum, and its search for lower states, in the DFT code, 5 runs (69 atoms): 209 to 684 s each on 16 vCPUs (AMD EPYC, Intel Xeon, Intel Xeon 6975P-C).", "PBEsol points that settle a saddle, and its search for lower states, in the DFT code, 17 runs (69 atoms): 305 to 2,491 s each on 16 vCPUs (AMD EPYC, AMD EPYC 9755, Intel Xeon, Intel Xeon 6975P-C, Intel Xeon Platinum 8488C).", "PBEsol single points that steer the search in the DFT code, 58 runs (69 atoms): 72 to 370 s each on 16 vCPUs (AMD EPYC, AMD EPYC 9755, Intel Xeon, Intel Xeon 6975P-C).", "RPBE relaxation of a bulk metal in the DFT code (1 atoms): 6 s on 8 vCPUs (AMD EPYC).", "RPBE relaxation of a clean slab, 2 runs (68 atoms): 19 to 204 s each on 16 vCPUs (AMD EPYC).", "RPBE single point of a clean slab, with the search for lower states, in the DFT code (68 atoms): 167 s on 16 vCPUs (AMD EPYC).", "RPBE states of a free atom in the DFT code (1 atoms): 16 s on 8 vCPUs (AMD EPYC).", "RPBE points that settle a minimum, and its search for lower states, in the DFT code, 10 runs (69 atoms): 278 to 1,293 s each on 16 vCPUs (AMD EPYC, AMD EPYC 9755, Intel Xeon, Intel Xeon 6975P-C).", "RPBE points that settle a saddle, and its search for lower states, in the DFT code, 17 runs (69 atoms): 315 to 1,248 s each on 16 vCPUs (AMD EPYC, AMD EPYC 9755, Intel Xeon, Intel Xeon 6975P-C).", "RPBE single points that steer the search in the DFT code, 60 runs (69 atoms): 66 to 396 s each on 16 vCPUs (AMD EPYC, AMD EPYC 9755, Intel Xeon, Intel Xeon 6975P-C, Intel Xeon Platinum 8488C).", "RPBE single points that steer the search in the DFT code, 3 runs (69 atoms): 10 to 15 s each on one H100.", "RPBE points that settle a saddle, and its search for lower states, in the DFT code, 6 runs (69 atoms): 25 to 52 s each on one H100.", "RPBE points that settle a minimum, and its search for lower states, in the DFT code, 3 runs (69 atoms): 29 to 51 s each on one H100.", "r²SCAN+rVV10 relaxation of a clean slab (68 atoms): 14 s on one H100.", "r²SCAN+rVV10 single point of a clean slab, with the search for lower states, in the DFT code (68 atoms): 23 s on one H100.", "PBEsol relaxation of a clean slab (68 atoms): 12 s on one H100.", "PBEsol single point of a clean slab, with the search for lower states, in the DFT code (68 atoms): 17 s on one H100.", "RPBE relaxation of a clean slab (68 atoms): 13 s on one H100.", "RPBE single point of a clean slab, with the search for lower states, in the DFT code (68 atoms): 17 s on one H100."]}